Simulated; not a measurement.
{"material": "amorphous Si₃N₄ on GaSb", "family": "amorphous insulators on silicon, germanium and other cubic channels", "design": {"channel": "GaSb", "host": "Si", "guest": null, "share": 0.2, "nitrogen": 1}, "what": "one periodic stack of amorphous Si₃N₄ and GaSb(001), with two interfaces", "formula": "Ga48N124Sb40Si87", "method": "A stack is periodic, with two abrupt interfaces on GaSb(001), and has no native oxide, interlayer, hydrogen or fixed charge. Both of the channel's faces end in Ga. The insulator has just enough extra anions to take the electrons of the faces' cut bonds. The insulator was melted and quenched between the faces by the learned potential PET-MAD, with every mass set to 25 u, under restraints that keep the channel whole, its back bonds free of anions, the anions apart and the film unpolarised. Then r²SCAN relaxed it for up to about eight steps at one k-point, with the channel's inner planes held, and lined up the two sides by the potentials at their atoms. The insulator's edges are medians over 4 cells of the glass alone, which PET-MAD quenched and r²SCAN relaxed. They are from PBE0 with 1/ε∞ of exact exchange, in one snapshot of PET-MAD's zero-point and 300 K vibrations. The channel's edges are HSE06's at r²SCAN's lattice, with the valence edge raised as spin–orbit coupling raises r²SCAN's. The code is our DFT code, but for the channel's lattice and spin–orbit shift and the glass's ε∞, which are VASP's.", "check_against_measurements": {"summary": "This method failed its check, against internal photoemission from one group on 12 channels and photoemission from seven groups on silicon. Between channels, a change in the insulator's conduction edge over the channel's valence edge was 0.68 eV off (root mean square), where 0.5 was allowed and predicting no change gives 0.70. A change of insulator was 0.69 eV off for electrons, against 0.64, and 0.87 for holes, against 0.92. Without silica, both were about twice as far off as predicting no change. Against internal photoemission, the conduction edges of insulators other than silica lay 0.5 eV too low on silicon, on average, and 0.5 eV too high on germanium. Barriers for holes were 0.7 eV too high on average, and Al₂O₃'s and HfO₂'s on silicon 0.9 to 2.3 eV too high. Nine of the alloy channels weren't compared, SiGe among them. The channel's gap, which the barrier for electrons subtracts, is unchecked, as are the density, the permittivity and the bonds.", "properties": {}}, "caveats": ["The potential feels no long-range field, and it sets where the ions near the interface end up, and so the interface's dipole. Melting eight pairs again in r²SCAN moved their mean barriers by up to 0.7 eV, and the standard errors leave that out.", "A stack has a gap if r²SCAN gives it over 0.3 eV at its one k-point. The others are averaged in, and the mean is unsound if they are the majority.", "By our own rule, a cell is partly crystallised if its cations' strongest Bragg peak is over half a perfect crystal's. Glassy ones have 0.15 to 0.4 of it, and some lie between.", "The hybrid's gaps of these glasses can miss those of real films by about 2 eV either way. Silica's is 9.9 eV against a measured 8.9 (Afanas'ev and Stesmans, 2000)."], "this_stack": {"electron_barrier_ev": 1.308, "hole_barrier_ev": 2.83, "r2scan_gap_at_one_k_point_ev": 0.656}, "mean_of_all_stacks": {"electron_barrier_ev": null, "hole_barrier_ev": null, "percent_with_a_gap": 40.0}, "partly_crystallised": false, "strongest_bragg_peak_of_the_cations": 0.154, "mean_atom_of_the_channel_faces": {"bonds_to_insulator_anions": 1.812, "bonds_to_insulator_cations": 0.438, "bonds_along_the_face": 0.0, "share_with_under_four_bonds": 0.312}, "largest_force_left_ev_angstrom": 0.375, "quench_ps": 13.8, "structure_from_learned_potential": {"lattice_angstrom": [[12.272, 0.0, 0.0], [0.0, 12.272, 0.0], [0.0, 0.0, 35.016]], "sites_fractional": [["Ga", 0.952, 0.9595, 0.4375], ["Ga", 0.2319, 0.2468, 0.4317], ["Ga", 0.9287, 0.5444, 0.4522], ["Ga", 0.2977, 0.8311, 0.4243], ["Ga", 0.5393, 0.9981, 0.4392], ["Ga", 0.7924, 0.3277, 0.451], ["Ga", 0.4691, 0.5121, 0.4371], ["Ga", 0.7455, 0.7948, 0.449], ["Sb", 0.107, 0.3932, 0.3997], ["Sb", 0.388, 0.1309, 0.3986], ["Sb", 0.1149, 0.8867, 0.3886], ["Sb", 0.3667, 0.6425, 0.3917], ["Sb", 0.6255, 0.3888, 0.403], ["Sb", 0.8628, 0.1347, 0.4015], ["Sb", 0.6442, 0.8858, 0.3893], ["Sb", 0.852, 0.6479, 0.3948], ["Ga", 0.0011, 0.2482, 0.3546], ["Ga", 0.256, 0.01, 0.3505], ["Ga", 0.0002, 0.7454, 0.35], ["Ga", 0.2443, 0.493, 0.3514], ["Ga", 0.5033, 0.2551, 0.3525], ["Ga", 0.7631, 0.0154, 0.3493], ["Ga", 0.5079, 0.7562, 0.3505], ["Ga", 0.7499, 0.503, 0.3521], ["Sb", 0.125, 0.125, 0.3067], ["Sb", 0.375, 0.375, 0.3067], ["Sb", 0.125, 0.625, 0.3067], ["Sb", 0.375, 0.875, 0.3067], ["Sb", 0.625, 0.125, 0.3067], ["Sb", 0.875, 0.375, 0.3067], ["Sb", 0.625, 0.625, 0.3067], ["Sb", 0.875, 0.875, 0.3067], ["Ga", 0.0, 0.0, 0.2628], ["Ga", 0.25, 0.25, 0.2628], ["Ga", 0.0, 0.5, 0.2628], ["Ga", 0.25, 0.75, 0.2628], ["Ga", 0.5, 0.0, 0.2628], ["Ga", 0.75, 0.25, 0.2628], ["Ga", 0.5, 0.5, 0.2628], ["Ga", 0.75, 0.75, 0.2628], ["Sb", 0.125, 0.375, 0.219], ["Sb", 0.375, 0.125, 0.219], ["Sb", 0.125, 0.875, 0.219], ["Sb", 0.375, 0.625, 0.219], ["Sb", 0.625, 0.375, 0.219], ["Sb", 0.875, 0.125, 0.219], ["Sb", 0.625, 0.875, 0.219], ["Sb", 0.875, 0.625, 0.219], ["Ga", 0.0, 0.25, 0.1752], ["Ga", 0.25, 0.0, 0.1752], ["Ga", 0.0, 0.75, 0.1752], ["Ga", 0.25, 0.5, 0.1752], ["Ga", 0.5, 0.25, 0.1752], ["Ga", 0.75, 0.0, 0.1752], ["Ga", 0.5, 0.75, 0.1752], ["Ga", 0.75, 0.5, 0.1752], ["Sb", 0.125, 0.125, 0.1314], ["Sb", 0.375, 0.375, 0.1314], ["Sb", 0.125, 0.625, 0.1314], ["Sb", 0.375, 0.875, 0.1314], ["Sb", 0.625, 0.125, 0.1314], ["Sb", 0.875, 0.375, 0.1314], ["Sb", 0.625, 0.625, 0.1314], ["Sb", 0.875, 0.875, 0.1314], ["Ga", 0.999, 0.0017, 0.0894], ["Ga", 0.2594, 0.2514, 0.083], ["Ga", 0.0096, 0.4858, 0.0856], ["Ga", 0.2642, 0.7318, 0.0889], ["Ga", 0.4959, 0.012, 0.0837], ["Ga", 0.756, 0.2403, 0.0854], ["Ga", 0.4963, 0.496, 0.082], ["Ga", 0.739, 0.7566, 0.0909], ["Sb", 0.135, 0.3682, 0.0347], ["Sb", 0.3644, 0.1178, 0.035], ["Sb", 0.132, 0.8656, 0.0557], ["Sb", 0.3641, 0.6107, 0.0346], ["Sb", 0.6311, 0.3519, 0.0348], ["Sb", 0.8761, 0.1091, 0.0405], ["Sb", 0.6215, 0.8721, 0.0442], ["Sb", 0.8497, 0.606, 0.0544], ["Ga", 0.0502, 0.1831, 0.0018], ["Ga", 0.2202, 0.9193, 0.9895], ["Ga", 0.9773, 0.7508, 0.0242], ["Ga", 0.2497, 0.4816, 0.9727], ["Ga", 0.4687, 0.2128, 0.9726], ["Ga", 0.7718, 0.9514, 0.9985], ["Ga", 0.4639, 0.781, 0.0025], ["Ga", 0.7591, 0.4885, 0.999], ["Si", 0.5281, 0.515, 0.8761], ["N", 0.4822, 0.4719, 0.5584], ["N", 0.5999, 0.4183, 0.8465], ["N", 0.8825, 0.8459, 0.4671], ["N", 0.3997, 0.6134, 0.6754], ["N", 0.1277, 0.7816, 0.7858], ["N", 0.4614, 0.4127, 0.9007], ["N", 0.0694, 0.8031, 0.5072], ["N", 0.2067, 0.3708, 0.6773], ["Si", 0.9324, 0.7661, 0.5036], ["N", 0.5082, 0.999, 0.9075], ["Si", 0.881, 0.7313, 0.9554], ["Si", 0.1653, 0.235, 0.7885], ["Si", 0.3215, 0.5845, 0.8299], ["N", 0.3736, 0.9068, 0.9858], ["N", 0.8652, 0.6152, 0.6946], ["Si", 0.9005, 0.1553, 0.5478], ["N", 0.2364, 0.8003, 0.6502], ["Si", 0.9273, 0.5209, 0.7257], ["N", 0.5648, 0.7932, 0.5976], ["N", 0.9563, 0.7527, 0.8381], ["N", 0.0592, 0.6338, 0.566], ["Si", 0.1547, 0.4192, 0.72], ["Si", 0.5148, 0.8902, 0.8723], ["Si", 0.0772, 0.6956, 0.9502], ["N", 0.9384, 0.3307, 0.8819], ["N", 0.1158, 0.1129, 0.7736], ["N", 0.5784, 0.7639, 0.7995], ["Si", 0.5269, 0.4639, 0.8074], ["N", 0.275, 0.7519, 0.7257], ["Si", 0.9598, 0.8993, 0.725], ["Si", 0.029, 0.711, 0.7569], ["Si", 0.0672, 0.8425, 0.8278], ["N", 0.7779, 0.0328, 0.8808], ["Si", 0.99, 0.0683, 0.7901], ["N", 0.7724, 0.9056, 0.6135], ["Si", 0.403, 0.4093, 0.522], ["N", 0.3643, 0.8833, 0.7896], ["N", 0.4797, 0.2559, 0.6035], ["Si", 0.3944, 0.3182, 0.635], ["Si", 0.6343, 0.8954, 0.804], ["N", 0.2084, 0.3258, 0.7535], ["N", 0.896, 0.8433, 0.6826], ["Si", 0.4242, 0.1264, 0.8866], ["N", 0.8895, 0.7963, 0.5528], ["Si", 0.9532, 0.711, 0.6759], ["Si", 0.196, 0.4448, 0.636], ["N", 0.7495, 0.6875, 0.9443], ["Si", 0.9293, 0.4656, 0.8674], ["N", 0.3501, 0.0311, 0.5096], ["N", 0.762, 0.1595, 0.539], ["N", 0.2465, 0.852, 0.4823], ["N", 0.8248, 0.2146, 0.9409], ["N", 0.7488, 0.4426, 0.9465], ["N", 0.6883, 0.9403, 0.551], ["N", 0.3014, 0.8786, 0.5752], ["Si", 0.3807, 0.9056, 0.4906], ["Si", 0.6194, 0.0593, 0.6697], ["Si", 0.0916, 0.1266, 0.4964], ["N", 0.4885, 0.3688, 0.6692], ["N", 0.8074, 0.4776, 0.7489], ["N", 0.3619, 0.6597, 0.594], ["N", 0.6416, 0.3231, 0.728], ["N", 0.3077, 0.8742, 0.9115], ["N", 0.0836, 0.3008, 0.8223], ["Si", 0.0306, 0.3431, 0.577], ["Si", 0.0884, 0.0608, 0.7264], ["Si", 0.9411, 0.2675, 0.9239], ["N", 0.7826, 0.6572, 0.8005], ["N", 0.7102, 0.7254, 0.6549], ["N", 0.167, 0.5889, 0.9404], ["Si", 0.1705, 0.806, 0.6964], ["N", 0.9524, 0.0306, 0.7426], ["N", 0.5414, 0.9613, 0.831], ["Si", 0.5844, 0.2689, 0.6906], ["Si", 0.2044, 0.235, 0.6755], ["N", 0.4133, 0.2697, 0.5187], ["N", 0.2752, 0.2488, 0.8201], ["Si", 0.3221, 0.623, 0.7165], ["Si", 0.4479, 0.2022, 0.5605], ["Si", 0.946, 0.2892, 0.8317], ["Si", 0.7775, 0.8562, 0.6579], ["Si", 0.3149, 0.168, 0.5105], ["N", 0.1168, 0.2383, 0.5837], ["N", 0.0521, 0.2273, 0.9464], ["N", 0.5746, 0.5568, 0.6222], ["N", 0.6862, 0.9374, 0.6857], ["N", 0.3148, 0.1423, 0.5641], ["N", 0.1886, 0.5853, 0.6395], ["Si", 0.5525, 0.3165, 0.8765], ["Si", 0.8285, 0.9153, 0.5683], ["N", 0.9005, 0.2775, 0.5735], ["Si", 0.4092, 0.9987, 0.8142], ["N", 0.9574, 0.0218, 0.9312], ["N", 0.1836, 0.8596, 0.8559], ["N", 0.8056, 0.3509, 0.5055], ["N", 0.6794, 0.7356, 0.7323], ["Si", 0.6681, 0.9713, 0.9078], ["N", 0.9245, 0.8067, 0.7605], ["Si", 0.5945, 0.4621, 0.5852], ["N", 0.6918, 0.3809, 0.5775], ["Si", 0.067, 0.5813, 0.6121], ["N", 0.1545, 0.5941, 0.4914], ["Si", 0.5217, 0.5114, 0.6683], ["N", 0.6115, 0.6009, 0.9017], ["N", 0.3073, 0.6891, 0.5236], ["N", 0.0652, 0.7132, 0.7067], ["Si", 0.6009, 0.8684, 0.5101], ["N", 0.4354, 0.3673, 0.7868], ["Si", 0.205, 0.3601, 0.8417], ["Si", 0.6567, 0.0716, 0.5294], ["N", 0.1272, 0.1462, 0.6935], ["Si", 0.3616, 0.5191, 0.5806], ["N", 0.1062, 0.0344, 0.9798], ["Si", 0.7, 0.3008, 0.9423], ["Si", 0.2165, 0.1674, 0.6012], ["Si", 0.341, 0.3612, 0.9178], ["N", 0.4237, 0.7902, 0.8586], ["Si", 0.2376, 0.9727, 0.8812], ["N", 0.6026, 0.532, 0.7729], ["Si", 0.6343, 0.9136, 0.5981], ["N", 0.0286, 0.447, 0.7101], ["N", 0.2965, 0.2115, 0.6403], ["N", 0.6373, 0.8409, 0.891], ["N", 0.1148, 0.8294, 0.9607], ["Si", 0.1274, 0.9232, 0.4945], ["N", 0.9286, 0.0241, 0.5648], ["Si", 0.0623, 0.9924, 0.576], ["Si", 0.4194, 0.887, 0.9408], ["N", 0.8954, 0.8558, 0.9834], ["N", 0.4576, 0.5597, 0.8365], ["N", 0.6092, 0.276, 0.9812], ["Si", 0.7425, 0.5609, 0.9178], ["N", 0.4782, 0.2169, 0.8526], ["N", 0.1662, 0.0722, 0.8982], ["Si", 0.2025, 0.8846, 0.6119], ["N", 0.4396, 0.1134, 0.7837], ["N", 0.1031, 0.9213, 0.7127], ["N", 0.9444, 0.3906, 0.4538], ["Si", 0.8559, 0.7818, 0.8036], ["Si", 0.0111, 0.926, 0.9635], ["N", 0.6013, 0.9543, 0.7582], ["N", 0.5639, 0.1303, 0.5596], ["Si", 0.8289, 0.0743, 0.9266], ["N", 0.0719, 0.4407, 0.611], ["Si", 0.2885, 0.7768, 0.8761], ["N", 0.3427, 0.6811, 0.7941], ["N", 0.8911, 0.4269, 0.822], ["N", 0.6029, 0.005, 0.4899], ["N", 0.9857, 0.9633, 0.8239], ["Si", 0.8613, 0.5332, 0.7904], ["Si", 0.284, 0.5591, 0.5063], ["N", 0.9721, 0.7337, 0.9169], ["N", 0.8449, 0.5666, 0.8843], ["Si", 0.0422, 0.5606, 0.5236], ["N", 0.3462, 0.0369, 0.856], ["N", 0.0245, 0.4217, 0.5325], ["Si", 0.9928, 0.7494, 0.5837], ["N", 0.9809, 0.1998, 0.5083], ["N", 0.2257, 0.4059, 0.8885], ["N", 0.382, 0.2166, 0.9242], ["Si", 0.6537, 0.8685, 0.7252], ["Si", 0.6211, 0.7311, 0.9229], ["Si", 0.1886, 0.7306, 0.5018], ["Si", 0.2814, 0.0054, 0.5533], ["N", 0.9369, 0.6241, 0.4986], ["N", 0.9045, 0.1512, 0.8191], ["N", 0.4219, 0.8998, 0.4452], ["N", 0.5755, 0.0199, 0.6244], ["N", 0.327, 0.4294, 0.6168], ["Si", 0.3023, 0.4174, 0.7729], ["N", 0.6393, 0.255, 0.9041], ["N", 0.26, 0.6385, 0.8704], ["Si", 0.3798, 0.7667, 0.5572], ["Si", 0.3013, 0.67, 0.6388], ["N", 0.6364, 0.5361, 0.6963], ["Si", 0.6144, 0.6924, 0.6222], ["N", 0.2499, 0.4727, 0.8146], ["Si", 0.4409, 0.771, 0.8103], ["N", 0.9783, 0.6833, 0.6284], ["N", 0.2861, 0.4684, 0.543], ["N", 0.2747, 0.5098, 0.7357], ["N", 0.2048, 0.2035, 0.4848], ["N", 0.0442, 0.5497, 0.872], ["N", 0.5426, 0.1214, 0.7064], ["Si", 0.4114, 0.2409, 0.81], ["N", 0.6523, 0.7636, 0.4876], ["N", 0.3879, 0.4869, 0.4813], ["Si", 0.6731, 0.4514, 0.7368], ["Si", 0.2645, 0.7854, 0.7746], ["Si", 0.5813, 0.1572, 0.6094], ["Si", 0.728, 0.6439, 0.6947], ["N", 0.646, 0.1923, 0.6523], ["N", 0.1429, 0.0165, 0.5337], ["Si", 0.172, 0.5444, 0.8937], ["Si", 0.7738, 0.3057, 0.5506], ["N", 0.0731, 0.8615, 0.5927], ["N", 0.7276, 0.004, 0.9497], ["N", 0.0675, 0.0182, 0.4675], ["Si", 0.5289, 0.0731, 0.7504], ["N", 0.5112, 0.7799, 0.9486], ["N", 0.9761, 0.5878, 0.768], ["Si", 0.8521, 0.0109, 0.8391], ["Si", 0.9529, 0.6624, 0.8767], ["N", 0.464, 0.8439, 0.5258], ["N", 0.9756, 0.6535, 0.9815], ["Si", 0.9466, 0.3441, 0.501], ["Si", 0.6567, 0.6631, 0.7786], ["N", 0.7724, 0.9014, 0.8135], ["Si", 0.0842, 0.0938, 0.9333], ["N", 0.1759, 0.0285, 0.6062]]}, "structure_after_r2scan": {"lattice_angstrom": [[12.272, 0.0, 0.0], [0.0, 12.272, 0.0], [0.0, 0.0, 35.016]], "sites_fractional": [["Ga", 0.9502, 0.962, 0.4369], ["Ga", 0.2277, 0.2589, 0.4318], ["Ga", 0.9272, 0.5448, 0.4519], ["Ga", 0.2958, 0.8295, 0.4237], ["Ga", 0.5306, 0.0067, 0.4383], ["Ga", 0.7883, 0.3324, 0.4521], ["Ga", 0.4665, 0.5141, 0.437], ["Ga", 0.7433, 0.7983, 0.4486], ["Sb", 0.1083, 0.4039, 0.3978], ["Sb", 0.3863, 0.1407, 0.3999], ["Sb", 0.1137, 0.8878, 0.389], ["Sb", 0.368, 0.6447, 0.3908], ["Sb", 0.6252, 0.3925, 0.4037], ["Sb", 0.8613, 0.1377, 0.402], ["Sb", 0.6425, 0.8935, 0.3903], ["Sb", 0.8488, 0.6504, 0.3955], ["Ga", 0.0028, 0.2504, 0.3548], ["Ga", 0.2562, 0.0114, 0.3508], ["Ga", 0.9992, 0.745, 0.3503], ["Ga", 0.2473, 0.4946, 0.3502], ["Ga", 0.5052, 0.2575, 0.3523], ["Ga", 0.7643, 0.0169, 0.3489], ["Ga", 0.5116, 0.7598, 0.3506], ["Ga", 0.7511, 0.5047, 0.3519], ["Sb", 0.125, 0.125, 0.3067], ["Sb", 0.375, 0.375, 0.3067], ["Sb", 0.125, 0.625, 0.3067], ["Sb", 0.375, 0.875, 0.3067], ["Sb", 0.625, 0.125, 0.3067], ["Sb", 0.875, 0.375, 0.3067], ["Sb", 0.625, 0.625, 0.3067], ["Sb", 0.875, 0.875, 0.3067], ["Ga", 0.0, 0.0, 0.2628], ["Ga", 0.25, 0.25, 0.2628], ["Ga", 0.0, 0.5, 0.2628], ["Ga", 0.25, 0.75, 0.2628], ["Ga", 0.5, 0.0, 0.2628], ["Ga", 0.75, 0.25, 0.2628], ["Ga", 0.5, 0.5, 0.2628], ["Ga", 0.75, 0.75, 0.2628], ["Sb", 0.125, 0.375, 0.219], ["Sb", 0.375, 0.125, 0.219], ["Sb", 0.125, 0.875, 0.219], ["Sb", 0.375, 0.625, 0.219], ["Sb", 0.625, 0.375, 0.219], ["Sb", 0.875, 0.125, 0.219], ["Sb", 0.625, 0.875, 0.219], ["Sb", 0.875, 0.625, 0.219], ["Ga", 0.0, 0.25, 0.1752], ["Ga", 0.25, 0.0, 0.1752], ["Ga", 0.0, 0.75, 0.1752], ["Ga", 0.25, 0.5, 0.1752], ["Ga", 0.5, 0.25, 0.1752], ["Ga", 0.75, 0.0, 0.1752], ["Ga", 0.5, 0.75, 0.1752], ["Ga", 0.75, 0.5, 0.1752], ["Sb", 0.125, 0.125, 0.1314], ["Sb", 0.375, 0.375, 0.1314], ["Sb", 0.125, 0.625, 0.1314], ["Sb", 0.375, 0.875, 0.1314], ["Sb", 0.625, 0.125, 0.1314], ["Sb", 0.875, 0.375, 0.1314], ["Sb", 0.625, 0.625, 0.1314], ["Sb", 0.875, 0.875, 0.1314], ["Ga", 0.9944, 0.0057, 0.0902], ["Ga", 0.2588, 0.2536, 0.0824], ["Ga", 0.0066, 0.4882, 0.0857], ["Ga", 0.2621, 0.7326, 0.0895], ["Ga", 0.4919, 0.016, 0.0838], ["Ga", 0.7524, 0.2444, 0.0853], ["Ga", 0.4942, 0.4972, 0.0832], ["Ga", 0.7346, 0.7606, 0.0911], ["Sb", 0.1312, 0.3713, 0.0345], ["Sb", 0.3639, 0.1223, 0.0333], ["Sb", 0.1179, 0.8595, 0.0581], ["Sb", 0.3574, 0.6039, 0.0361], ["Sb", 0.6246, 0.3524, 0.0346], ["Sb", 0.8696, 0.1107, 0.0409], ["Sb", 0.6184, 0.8779, 0.0441], ["Sb", 0.8388, 0.6023, 0.0553], ["Ga", 0.0404, 0.1877, 0.0031], ["Ga", 0.2049, 0.9199, 0.9949], ["Ga", 0.9626, 0.7492, 0.0256], ["Ga", 0.2434, 0.4831, 0.9734], ["Ga", 0.4673, 0.2162, 0.9709], ["Ga", 0.7645, 0.9587, 0.9974], ["Ga", 0.4633, 0.7715, 0.0085], ["Ga", 0.7508, 0.4892, 0.9988], ["Si", 0.5222, 0.5214, 0.8753], ["N", 0.4782, 0.4729, 0.5588], ["N", 0.5947, 0.4255, 0.8457], ["N", 0.8802, 0.8494, 0.4672], ["N", 0.3963, 0.6157, 0.6757], ["N", 0.1206, 0.7856, 0.786], ["N", 0.4563, 0.4191, 0.8997], ["N", 0.0664, 0.8057, 0.5071], ["N", 0.2005, 0.3725, 0.6772], ["Si", 0.9294, 0.7682, 0.5032], ["N", 0.5176, 0.0283, 0.9015], ["Si", 0.8738, 0.7368, 0.9552], ["Si", 0.1599, 0.2388, 0.7886], ["Si", 0.3147, 0.5888, 0.8295], ["N", 0.3544, 0.8818, 0.9906], ["N", 0.8598, 0.619, 0.6945], ["Si", 0.8983, 0.1579, 0.5483], ["N", 0.2333, 0.8036, 0.6504], ["Si", 0.9214, 0.5241, 0.7255], ["N", 0.5609, 0.7969, 0.5975], ["N", 0.9503, 0.7571, 0.8379], ["N", 0.0557, 0.6358, 0.5663], ["Si", 0.1493, 0.4222, 0.7198], ["Si", 0.5021, 0.9059, 0.8735], ["Si", 0.0696, 0.6995, 0.9509], ["N", 0.9345, 0.3354, 0.8817], ["N", 0.1111, 0.1161, 0.7737], ["N", 0.5714, 0.7675, 0.7987], ["Si", 0.5207, 0.4695, 0.8068], ["N", 0.2686, 0.7547, 0.7256], ["Si", 0.9541, 0.9026, 0.7251], ["Si", 0.023, 0.7147, 0.757], ["Si", 0.0603, 0.8481, 0.8278], ["N", 0.7735, 0.0388, 0.8804], ["Si", 0.9842, 0.0735, 0.7899], ["N", 0.7686, 0.9085, 0.6134], ["Si", 0.399, 0.412, 0.5221], ["N", 0.3551, 0.8888, 0.7888], ["N", 0.4746, 0.258, 0.6033], ["Si", 0.3908, 0.3211, 0.6349], ["Si", 0.6271, 0.8989, 0.8041], ["N", 0.202, 0.3295, 0.7535], ["N", 0.8911, 0.8462, 0.6825], ["Si", 0.427, 0.1343, 0.8858], ["N", 0.8875, 0.7995, 0.5529], ["Si", 0.9485, 0.714, 0.6758], ["Si", 0.1924, 0.4474, 0.6362], ["N", 0.7424, 0.6941, 0.9432], ["Si", 0.923, 0.4702, 0.8676], ["N", 0.3491, 0.0341, 0.5088], ["N", 0.7592, 0.1612, 0.5405], ["N", 0.2441, 0.8557, 0.4833], ["N", 0.8204, 0.2215, 0.9403], ["N", 0.7423, 0.4485, 0.9459], ["N", 0.6857, 0.9431, 0.5509], ["N", 0.3004, 0.883, 0.5757], ["Si", 0.3789, 0.9075, 0.4896], ["Si", 0.615, 0.0631, 0.6693], ["Si", 0.0885, 0.1301, 0.4962], ["N", 0.4852, 0.372, 0.6687], ["N", 0.8012, 0.4822, 0.7488], ["N", 0.3596, 0.6625, 0.5942], ["N", 0.6352, 0.3275, 0.728], ["N", 0.2996, 0.8725, 0.9117], ["N", 0.078, 0.3037, 0.8223], ["Si", 0.0278, 0.3458, 0.5774], ["Si", 0.0846, 0.0632, 0.7268], ["Si", 0.9374, 0.2747, 0.9245], ["N", 0.776, 0.6617, 0.8002], ["N", 0.7049, 0.7301, 0.655], ["N", 0.1612, 0.5929, 0.9407], ["Si", 0.1652, 0.8087, 0.6963], ["N", 0.9487, 0.0343, 0.7424], ["N", 0.531, 0.9626, 0.8292], ["Si", 0.5809, 0.2727, 0.6902], ["Si", 0.2016, 0.2371, 0.6754], ["N", 0.4094, 0.272, 0.5187], ["N", 0.2697, 0.2539, 0.8197], ["Si", 0.3181, 0.6263, 0.7168], ["Si", 0.444, 0.2039, 0.5604], ["Si", 0.9403, 0.2941, 0.8318], ["Si", 0.7729, 0.8602, 0.6579], ["Si", 0.312, 0.1701, 0.5094], ["N", 0.1142, 0.2418, 0.5852], ["N", 0.0467, 0.2328, 0.9477], ["N", 0.5708, 0.5599, 0.6224], ["N", 0.6835, 0.9429, 0.6856], ["N", 0.3116, 0.1426, 0.5643], ["N", 0.1858, 0.5882, 0.6399], ["Si", 0.5484, 0.3232, 0.8755], ["Si", 0.8261, 0.918, 0.5683], ["N", 0.8981, 0.2797, 0.5742], ["Si", 0.4014, 0.0034, 0.8137], ["N", 0.9522, 0.0267, 0.9314], ["N", 0.1767, 0.8666, 0.8559], ["N", 0.8017, 0.3535, 0.5069], ["N", 0.6737, 0.7393, 0.732], ["Si", 0.6571, 0.9862, 0.9076], ["N", 0.9182, 0.8106, 0.7605], ["Si", 0.5905, 0.4639, 0.5854], ["N", 0.6862, 0.3797, 0.5787], ["Si", 0.0644, 0.5848, 0.6122], ["N", 0.1516, 0.5971, 0.4917], ["Si", 0.5171, 0.5152, 0.6683], ["N", 0.6055, 0.6077, 0.9006], ["N", 0.3034, 0.6922, 0.5242], ["N", 0.0592, 0.7168, 0.7069], ["Si", 0.5983, 0.872, 0.5091], ["N", 0.4292, 0.3732, 0.7862], ["Si", 0.1987, 0.3649, 0.8416], ["Si", 0.6535, 0.0742, 0.5294], ["N", 0.1282, 0.1472, 0.6943], ["Si", 0.3579, 0.5217, 0.5808], ["N", 0.0962, 0.0377, 0.9817], ["Si", 0.6958, 0.3052, 0.9416], ["Si", 0.2137, 0.1682, 0.6016], ["Si", 0.3369, 0.3656, 0.9173], ["N", 0.4157, 0.7988, 0.8584], ["Si", 0.2326, 0.9786, 0.8822], ["N", 0.596, 0.5368, 0.7722], ["Si", 0.6307, 0.917, 0.5977], ["N", 0.0231, 0.4505, 0.7102], ["N", 0.2943, 0.2135, 0.6406], ["N", 0.6214, 0.8528, 0.8938], ["N", 0.1067, 0.8333, 0.9618], ["Si", 0.1243, 0.926, 0.4945], ["N", 0.9268, 0.0265, 0.5654], ["Si", 0.0608, 0.9944, 0.5761], ["Si", 0.3905, 0.8512, 0.9468], ["N", 0.8863, 0.8607, 0.9832], ["N", 0.4509, 0.5651, 0.8357], ["N", 0.6069, 0.2776, 0.9806], ["Si", 0.7354, 0.5672, 0.9173], ["N", 0.4741, 0.2256, 0.851], ["N", 0.1642, 0.0767, 0.901], ["Si", 0.2003, 0.8883, 0.612], ["N", 0.4323, 0.1183, 0.783], ["N", 0.0976, 0.9239, 0.7128], ["N", 0.9402, 0.391, 0.4545], ["Si", 0.8496, 0.7864, 0.8036], ["Si", 0.0029, 0.9299, 0.9641], ["N", 0.5971, 0.9593, 0.7579], ["N", 0.5608, 0.1335, 0.5597], ["Si", 0.8242, 0.0805, 0.9262], ["N", 0.0683, 0.4445, 0.6114], ["Si", 0.281, 0.7806, 0.8743], ["N", 0.3353, 0.6868, 0.7942], ["N", 0.8854, 0.4316, 0.822], ["N", 0.5988, 0.0093, 0.4897], ["N", 0.9785, 0.9682, 0.8235], ["Si", 0.8544, 0.5382, 0.7905], ["Si", 0.2807, 0.5623, 0.5066], ["N", 0.9661, 0.738, 0.9168], ["N", 0.8383, 0.5717, 0.8838], ["Si", 0.0392, 0.563, 0.5236], ["N", 0.3435, 0.0395, 0.8571], ["N", 0.021, 0.4242, 0.5331], ["Si", 0.9905, 0.7522, 0.5833], ["N", 0.9784, 0.2025, 0.5092], ["N", 0.2201, 0.411, 0.8881], ["N", 0.3803, 0.2235, 0.9228], ["Si", 0.6511, 0.8734, 0.7253], ["Si", 0.6126, 0.7368, 0.9227], ["Si", 0.1858, 0.734, 0.5018], ["Si", 0.2811, 0.007, 0.5519], ["N", 0.9345, 0.6264, 0.4986], ["N", 0.899, 0.1563, 0.8186], ["N", 0.42, 0.899, 0.4446], ["N", 0.5726, 0.0234, 0.624], ["N", 0.3228, 0.432, 0.617], ["Si", 0.2958, 0.4214, 0.7726], ["N", 0.6343, 0.2615, 0.9033], ["N", 0.2527, 0.6429, 0.8699], ["Si", 0.3778, 0.7706, 0.5571], ["Si", 0.2982, 0.6731, 0.6389], ["N", 0.632, 0.5399, 0.6961], ["Si", 0.6094, 0.696, 0.6222], ["N", 0.244, 0.477, 0.8142], ["Si", 0.4343, 0.7774, 0.8103], ["N", 0.9762, 0.6869, 0.6285], ["N", 0.2825, 0.4713, 0.5433], ["N", 0.2674, 0.513, 0.7354], ["N", 0.2016, 0.2064, 0.4845], ["N", 0.0377, 0.5542, 0.8725], ["N", 0.5377, 0.1256, 0.7059], ["Si", 0.406, 0.2469, 0.8094], ["N", 0.6527, 0.7666, 0.4882], ["N", 0.3839, 0.4894, 0.4815], ["Si", 0.6674, 0.4559, 0.7366], ["Si", 0.2573, 0.7901, 0.7744], ["Si", 0.5774, 0.1612, 0.6091], ["Si", 0.7229, 0.6478, 0.6946], ["N", 0.6423, 0.1957, 0.652], ["N", 0.1417, 0.019, 0.534], ["Si", 0.1656, 0.5485, 0.8939], ["Si", 0.7706, 0.3077, 0.5516], ["N", 0.0723, 0.8628, 0.5923], ["N", 0.7205, 0.0143, 0.9493], ["N", 0.0639, 0.0213, 0.468], ["Si", 0.522, 0.0766, 0.7498], ["N", 0.4999, 0.7669, 0.951], ["N", 0.9691, 0.5915, 0.7676], ["Si", 0.845, 0.0166, 0.8389], ["Si", 0.9467, 0.6672, 0.8768], ["N", 0.4617, 0.8469, 0.5254], ["N", 0.9666, 0.6579, 0.9815], ["Si", 0.9428, 0.3467, 0.5015], ["Si", 0.6502, 0.6671, 0.7783], ["N", 0.7656, 0.9053, 0.8136], ["Si", 0.0783, 0.0986, 0.935], ["N", 0.1691, 0.031, 0.6078]]}, "definitions": "The barrier for holes is the channel's valence edge less the insulator's, and that for electrons is the insulator's conduction edge less the channel's. By our own rule, the glass's valence edge passes over one filled level for every 20 anions, which in oxides usually puts it 0.2 to 0.7 eV under the highest, and with nitrogen can put it further. Its conduction edge passes over up to as many empty levels that are spread over fewer than ten atoms.", "notes_on_the_results": {"why_null": "Most of this design's stacks have no gap, so charge can cross their interfaces and pin the line-up. The mean barriers are left null, as are those of each stack with no gap."}, "run_times": ["r²SCAN and HSE06 on the channel's crystal in our DFT code (8 atoms): 64 s on 16 vCPUs (AMD EPYC).", "melt, quench and vibrations of the glass with PET-MAD, 6 runs (133 atoms): 1,193 to 2,616 s each on 4 vCPUs (AMD EPYC, Intel Xeon).", "r²SCAN relaxation of the glass in our DFT code, 4 runs (133 atoms): 79 to 290 s each on 16 vCPUs (AMD EPYC, Intel Xeon).", "levels of the glass in our DFT code, once with HSE06 and twice with dielectric-dependent PBE0, 4 runs (133 atoms): 159 to 554 s each on 16 vCPUs (AMD EPYC).", "r²SCAN relaxation of the glass in our DFT code, with no result, 2 runs: 426 to 489 s each on 16 vCPUs (AMD EPYC, Intel Xeon).", "melt and quench of the insulator on the channel with PET-MAD, 10 runs (299 atoms): 1,429 to 2,260 s each on 16 vCPUs (AMD EPYC).", "r²SCAN relaxation of the stack in our DFT code, 10 runs (299 atoms): 263 to 750 s each on 16 vCPUs (AMD EPYC, Intel Xeon)."]}